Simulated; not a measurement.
{"formula": "Sr2Cr3As2O2", "space_group": "I4/mmm", "property": "Bader charges", "method": {"name": "r²SCAN, with Bader's analysis of the density", "program": "our DFT code", "known_error": "In our tests on over 100 crystals, our DFT code's and VASP's mean charges of an element differed by 0.01 e in the median, and by about 0.3 e at most, in perchlorates, where our DFT code's match a calculation with all the electrons."}, "notes": ["Sites are numbered by element in the order of the structure's list, and are given only where an element's atoms differ by 0.05 e or more.", "A Bader charge is not an oxidation state: in a salt it's usually smaller, and in an alloy it also counts how the atoms share the space.", "Our own script averages the atoms' charges, and gives any maximum of the density on a bond between two like atoms of a non-metal or metalloid to those atoms.", "Electrons between the atoms, as in an electride, count as an atom's unless the density has a maximum there.", "The remaining notes are on the crystal's structure and ground state.", "r²SCAN can give a metal moments that are too large, or that the real one lacks, and can choose the wrong order.", "r²SCAN's large moments on Cr made several metals' volumes over 5% too large in our tests."], "values": {"mean_charges_e": {"Sr": 1.49, "Cr": 0.94, "As": -1.48, "O": -1.42}, "charges_of_unlike_sites_e": {"Cr1": 1.43, "Cr2": 0.69}, "mean_basin_volumes_Å3": {"Sr": 16.6, "Cr": 12.8, "As": 27.8, "O": 13.0}}, "structure": {"cell": {"a": 4.043, "c": 18.725}, "sites": [["Sr", "4e", 0, 0, 0.4118], ["Cr", "2a", 0, 0, 0], ["Cr", "4d", 0, 0.5, 0.25], ["As", "4e", 0, 0, 0.1678], ["O", "4c", 0, 0.5, 0]], "relaxed_in": "r²SCAN", "starting_structure": "a calculated one from the Open Quantum Materials Database"}, "ground_state": {"method": "r²SCAN", "program": "our DFT code", "energy_above_hull_meV_per_atom": 0, "magnetic_order": "antiferromagnetic"}, "run_times": {"this_property": ["Our DFT code, r²SCAN single point with Bader charges (18 atoms, 288 k-points, spin-polarised): 67 s on 16 vCPUs (AMD EPYC)."]}}